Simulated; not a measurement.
{"formula": "CoPtSbO6", "space_group": "P-31c", "property": "magnetocrystalline anisotropy and orbital moments", "method": {"name": "r²SCAN with spin–orbit coupling, by second variation with a local stand-in for r²SCAN's exchange–correlation kernel in the spins' response", "program": "dft", "known_error": "On 20 ferromagnetic metals in our tests, given their measured structures and orders, it had the measured easy direction for 15 and the anisotropy constant within a factor of two for 10, but another order can reverse its sign."}, "notes": ["The finest k-mesh has 1,568 points, with 116 empty bands and a smearing of 0.1 eV.", "The remaining notes are on the crystal's structure and ground state.", "r²SCAN+U can choose the wrong magnetic order, or give one to a crystal that really has none."], "caution": "The crystal's structure or ground state is in some doubt; see the notes after the results.", "structure": {"cell": {"a": 5.178, "c": 8.638}, "sites": [["Co", "2b", 0, 0, 0], ["Pt", "2c", "1/3", "2/3", 0.25], ["Sb", "2d", "2/3", "1/3", 0.25], ["O", "12i", 0.0011, 0.346, 0.1288]], "relaxed_in": "r²SCAN+U (U = 2.3 eV on Co)", "starting_structure": "a calculated one from the Alexandria database"}, "values": {"anisotropy_constant_MJ_per_m3": null}, "ground_state": {"method": "r²SCAN+U", "program": "dft", "energy_above_hull_meV_per_atom": 94, "magnetic_order": "ferromagnetic"}, "notes_on_the_results": {"notes": ["None of the figures below is given as a value, since it is an oxide or a halide that comes out as a metal, which is often false and then spoils the anisotropy.", "Spin–orbit coupling is added to the collinear state by second variation. In r²SCAN the spin moments within atomic spheres are Co 2.83, Pt 0.16, O 0.14 μB. This calculation leaves out the U, so its moments and gap differ from the ground state's. The net spin moment gives μ₀M = 0.46 T.", "The spins come out lying in the plane at right angles to c. Along c they cost 0.93 meV per magnetic atom more, so K = −1.49 MJ/m³, to within about 0.24 from the k-points and their smearing. The order has less symmetry than the crystal, and these directions are for one of its domains.", "Orbital moments within atomic spheres, in second variation, with the spins along c and then along b, and positive where parallel to the atom's spin: Co 0.094 and 0.088; Pt 0.011 and 0.061; O 0.002 and 0.005 μB.", "The remaining notes are on the crystal's structure and ground state.", "Another structure of this formula, one built by analogy with a form of PtCrSbO₆, in space group P4_2nm, lies 82 meV per atom below the crystal.", "The crystal comes out as a metal with its U, which suits insulators: a U favours moments, and an order of charges or orbitals that would open a gap can be missed.", "Spin–orbit coupling takes the ground state's density of states at the Fermi level from 0.34 to 0.44 per eV per atom."]}, "run_times": {"this_property": ["r²SCAN single point with force-theorem magnetic anisotropy, 2 runs (18 atoms, 196 k-points, spin-polarised): 73 s and 4.3 min (1,568-point k-mesh for the non-self-consistent bands) on 16 vCPUs (AMD EPYC).", "pymatgen, Ewald sums of magnetic dipoles: 1 s on 4 vCPUs (Intel Xeon).", "Together these used 88 vCPU-minutes."]}}